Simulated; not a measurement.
{"formula": "Cs2GeOS2", "space_group": "C2/m", "property": "electric field gradients and quadrupole couplings", "method": {"name": "r²SCAN+rVV10", "program": "dft", "known_error": "In our tests on 74 crystals, 83 quadrupole couplings of various elements lay typically 10% from the measured ones, and within 25% four times in five, though small ones can be far off."}, "notes": ["The gradients are for atoms at rest. Vzz is the tensor's principal value of largest size. A coupling is the size of eQVzz/h, for the isotope's tabulated quadrupole moment Q (Stone, IAEA, INDC(NDS)-0833, 2021). A site's number counts its element's sites in the structure's order.", "The remaining notes are on the crystal's structure and ground state.", "The gap in r²SCAN+rVV10 is typically 20 to 30% too narrow, by our tests."], "caution": "Some of these results are doubtful; see the notes after them.", "structure": {"cell": {"a": 14.008, "b": 6.959, "c": 9.837, "beta": 130.29}, "sites": [["Cs", "4i", 0.0636, 0, 0.31], ["Cs", "4i", 0.2911, 0, 0.1883], ["Ge", "4i", 0.3934, 0, 0.832], ["O", "4g", 0, 0.3162, 0], ["S", "4i", 0.2141, 0, 0.7675], ["S", "4i", 0.3936, 0, 0.6135]], "relaxed_in": "r²SCAN+rVV10", "starting_structure": "a calculated one, made by putting other elements into a structure from the Materials Project or the Crystallography Open Database and relaxing it with the learned potential PET-OMat"}, "values": {"sites": {"Cs1": {"Vzz_1e21_V_per_m2": -6.71, "asymmetry": 1.0, "isotope": "133Cs", "quadrupole_coupling_size_MHz": 0.557, "highest_NQR_line_MHz": 0.107}, "Cs2": {"Vzz_1e21_V_per_m2": 6.75, "asymmetry": 0.61, "isotope": "133Cs", "quadrupole_coupling_size_MHz": 0.559, "highest_NQR_line_MHz": 0.115}, "Ge": {"Vzz_1e21_V_per_m2": 9.89, "asymmetry": 0.44, "isotope": "73Ge", "quadrupole_coupling_size_MHz": 46.9, "highest_NQR_line_MHz": 7.69}, "O": {"Vzz_1e21_V_per_m2": -9.37, "asymmetry": 0.87, "Vzz_axis": "at 90° to its shortest bond (to Ge)", "isotope": "17O", "quadrupole_coupling_size_MHz": 5.8, "highest_NQR_line_MHz": 1.57}, "S1": {"Vzz_1e21_V_per_m2": 15.6, "asymmetry": 0.16, "isotope": "33S", "quadrupole_coupling_size_MHz": 26.2, "highest_NQR_line_MHz": 13.2}, "S2": {"Vzz_1e21_V_per_m2": 15.9, "asymmetry": 0.12, "isotope": "33S", "quadrupole_coupling_size_MHz": 26.7, "highest_NQR_line_MHz": 13.4}}}, "ground_state": {"method": "r²SCAN+rVV10", "program": "dft", "energy_above_hull_meV_per_atom": 2, "magnetic_order": "none"}, "notes_on_the_results": {"notes": ["By Löwdin's projections, O's p orbital along the axis of Vzz holds 1.83 electrons, and the two across it 1.59 each on average. These counts move charge from anions to cations, so they compare only between sites with like neighbours, and to about 0.03 electron. In our tests such counts followed large changes of a gradient, but not always those of about 10%.", "Where the asymmetry is near 1, Vzz's sign and axis say little."]}, "run_times": {"this_property": ["r²SCAN+rVV10 single point with electric field gradients (12 atoms, 108 k-points): 17 s on 16 vCPUs (Intel Xeon).", "r²SCAN+rVV10 single point (12 atoms, 108 k-points): 11 s on 16 vCPUs (AMD EPYC).", "Together these used 7.5 vCPU-minutes."]}}